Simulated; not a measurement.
{"formula": "Ta", "space_group": "Im-3m", "property": "sound speeds, the Debye temperature, and rough estimates of the thermal conductivity", "method": {"name": "Christoffel's equation for sound, starting from the crystal as relaxed in optB86b-vdW", "program": "VASP 6.6.1", "run_in": "optB86b-vdW", "by_quantity": ["Debye temperature, longitudinal speed of sound, transverse speed of sound: optB86b-vdW, from the elastic constants"], "in_general": "The elastic constants, from strained cells in the ground state's own method, give the speeds and the Debye temperature. Cahill's model gives the conductivity of a glass, and Slack's formula a rough one for the crystal, with no scattering calculated and the anharmonicity guessed from Poisson's ratio. In our test on 51 measured crystals, with r²SCAN's elastic constants, Slack's was typically off by a factor of 2.6, either way. The ground state's own program gives the stresses. Our own scripts fit the elastic constants to them, and apply the published formulas."}, "values": {"longitudinal_sound_speed_of_a_polycrystal_in_km/s": 4.16, "shear_sound_speed_of_a_polycrystal_in_km/s": 1.96, "Debye_mean_of_the_sound_speeds_in_km/s": 2.2, "highest_sound_speed_in_any_direction_in_km/s": 4.24, "lowest_sound_speed_in_any_direction_in_km/s": 1.8, "acoustic_impedance_of_a_polycrystal_in_MRayl": 69.9, "Debye_temperature_from_the_elastic_constants_in_K": 251, "least_lattice_thermal_conductivity_at_300_K_by_Cahill's_model_in_W/(m_K)": 0.62, "lattice_thermal_conductivity_at_300_K_by_Slack's_formula_in_W/(m_K)": null}, "structure": {"cell": {"a": 3.295}, "sites": [["Ta", "2a", 0, 0, 0]], "relaxed_in": "optB86b-vdW", "starting_structure": "a measured one from the Crystallography Open Database"}, "notes_on_the_results": {"notes": ["Sound, from the elastic constants by VASP's optB86b-vdW: in a polycrystal 4.16 km/s lengthwise and 1.96 in shear, from a bulk modulus of 205 GPa, a shear modulus of 64.6 GPa and a density of 16.80 g/cm³. Its acoustic impedance is 69.9 MRayl.", "The three waves' speeds in km/s are 4.06, 2.08 and 2.08 along a. Over all directions they range from 1.80 to 4.24.", "Debye temperature: 251 K, from a mean speed of 2.20 km/s, which is over the single crystal's directions and weights the slowest waves most.", "Cahill's model gives 0.62 W/(m K) at 300 K for the conductivity that its lattice would have as a glass, which is roughly the least that it could have.", "In optB86b-vdW it is a metal, whose electrons carry and scatter heat, so Slack's estimate is left out."]}, "run_times": {"this_calculation": ["The learned potential PET-OMat, finite-difference Hessian to precondition DFT's relaxation, 2 runs (1 atom): 1 s each on 4 vCPUs (AMD EPYC).", "VASP, optB86b-vdW relaxation in a fixed cell for the elastic constants, 2 runs (1 atom, 29×29×29 k-mesh, 1 step): 61 s to 1.8 min each on 16 vCPUs (AMD EPYC).", "Together these used 46 vCPU-minutes."]}}